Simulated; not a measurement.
{"material": "amorphous Al₀.₆Ta₀.₄O₁.₆₃N₀.₁₈ on monolayer MoTe₂", "family": "amorphous insulators on monolayer channels", "design": {"channel": "MoTe2", "host": "Al", "guest": "Ta", "share": 0.4, "nitrogen": 0.1}, "what": "one periodic stack of amorphous Al₀.₆Ta₀.₄O₁.₆₃N₀.₁₈ and monolayer MoTe₂, with two interfaces", "formula": "Al33Mo12Ta22H8N11O92Te24", "method": "A stack is periodic, with one perfect trigonal prismatic sheet of 12 formula units between the two faces of a film of the insulator. The film was melted and quenched alone by the learned potential PET-MAD, with every mass set to 25 u, and four hydrogens on each face, which extra anions balance (two H₂O in an oxide). Restraints kept it within 21 Å, the anions apart, and each hydrogen on an anion near its face. That potential, with D3's dispersion, laid the sheet on the film and set the stack's height. Then r²SCAN+rVV10 relaxed its atoms for up to about eight steps at Γ, and r²SCAN at one other k-point lined up the sheet and the film's middle by the potentials at their atoms. The insulator's edges are medians over 6 cells of the glass alone, which PET-MAD quenched and r²SCAN relaxed. They are from PBE0 with 1/ε∞ of exact exchange, in one snapshot of PET-MAD's zero-point and 300 K vibrations. The sheet is cut from the 2H crystal, as r²SCAN+rVV10 relaxes that. Its edges are the free sheet's in HSE06, each moved as spin–orbit coupling moves r²SCAN's. The code is our DFT code, but for the crystal, the spin–orbit shifts and the glass's ε∞, which are VASP's.", "check_against_measurements": {"summary": "This method failed its check, against 20 barriers for holes by photoemission on MoS₂ and WS₂ of one or more layers. A change of insulator was 1.31 eV off (root mean square), where 0.5 was allowed and predicting no change gives 1.28. The values were 1.0 eV off, and the worst, one each of TiO₂ and ZnO, 2.5 eV. Three changes of channel on silica were 0.95 eV off, against 0.57. Six conduction edges by internal photoemission were from 0.4 eV too low to 1.4 eV too high. These figures are from before hydrogen was tethered to the anions in the melt. The channel's gap, which the barrier for electrons subtracts, is unchecked, as are the density, the permittivity and the bonds.", "properties": {}}, "caveats": ["The barriers rest on the dipoles of the film's faces, which the potential and the assumed amount of hydrogen set, and the standard errors leave that out. The potential feels no long-range field, and nothing keeps a film unpolarised. So a stack's barriers are for the film's middle, between faces whose own can differ by 2 eV. An insulator that is grown on a sheet may meet it quite differently, and its screening of the sheet's gap isn't included.", "A stack has a gap if r²SCAN gives it over 0.3 eV at its one k-point. The others are averaged in, and the mean is unsound if they are the majority.", "By our own rule, a cell is partly crystallised if its cations' strongest Bragg peak is over half a perfect crystal's. Glassy ones have 0.15 to 0.4 of it, and some lie between.", "The hybrid's gaps of these glasses can miss those of real films by about 2 eV either way. Silica's is 9.9 eV against a measured 8.9 (Afanas'ev and Stesmans, 2000).", "The quick quench leaves defects in some films, such as molecules of water, or silicon with under four anions."], "this_stack": {"electron_barrier_ev": 1.049, "hole_barrier_ev": 3.008, "r2scan_gap_at_one_k_point_ev": 1.519}, "mean_of_all_stacks": {"electron_barrier_ev": 0.937, "hole_barrier_ev": 3.118, "percent_with_a_gap": 100.0}, "partly_crystallised": false, "strongest_bragg_peak_of_the_cations": 0.238, "closest_pair_across_without_hydrogen": {"atoms": "Te–O", "angstrom": 2.99}, "hydrogens_on_no_anion": 0, "oxygens_with_two_or_more_hydrogens": 0, "quench_ps": 14.4, "structure_from_learned_potential": {"lattice_angstrom": [[12.271, 0.0, 0.0], [-6.135, 10.627, 0.0], [0.0, 0.0, 26.76]], "sites_fractional": [["Mo", 0.1639, 0.6616, 0.063], ["Te", 0.831, 0.3288, 0.9953], ["Te", 0.8289, 0.3277, 0.1295], ["Mo", 0.3289, 0.9935, 0.0619], ["Te", 0.997, 0.6618, 0.996], ["Te", 0.9968, 0.6618, 0.1298], ["Mo", 0.1644, 0.1618, 0.0625], ["Te", 0.8307, 0.8286, 0.9946], ["Te", 0.8296, 0.8275, 0.1298], ["Mo", 0.3309, 0.4942, 0.0628], ["Te", 0.9964, 0.161, 0.9958], ["Te", 0.9971, 0.1608, 0.1296], ["Mo", 0.4981, 0.8289, 0.0631], ["Te", 0.1635, 0.494, 0.9961], ["Te", 0.1639, 0.4945, 0.1299], ["Mo", 0.497, 0.329, 0.0618], ["Te", 0.1625, 0.994, 0.995], ["Te", 0.1635, 0.9948, 0.1298], ["Mo", 0.6646, 0.6624, 0.0618], ["Te", 0.3302, 0.3282, 0.9948], ["Te", 0.3314, 0.3277, 0.13], ["Mo", 0.8302, 0.9942, 0.0627], ["Te", 0.4967, 0.6615, 0.9954], ["Te", 0.4981, 0.6615, 0.1295], ["Mo", 0.6641, 0.161, 0.0618], ["Te", 0.332, 0.8281, 0.9962], ["Te", 0.3305, 0.8289, 0.1297], ["Mo", 0.8299, 0.4952, 0.0627], ["Te", 0.4967, 0.161, 0.9949], ["Te", 0.4956, 0.1598, 0.1274], ["Mo", 0.9961, 0.8286, 0.0627], ["Te", 0.6647, 0.4955, 0.9946], ["Te", 0.6632, 0.4956, 0.129], ["Mo", 0.9966, 0.3277, 0.063], ["Te", 0.6638, 0.9937, 0.9951], ["Te", 0.6645, 0.996, 0.1298], ["O", 0.3176, 0.9988, 0.4808], ["Ta", 0.7265, 0.4809, 0.4081], ["O", 0.9228, 0.5136, 0.522], ["N", 0.7471, 0.5264, 0.6789], ["O", 0.9852, 0.3824, 0.3146], ["O", 0.0661, 0.221, 0.3717], ["Al", 0.1847, 0.079, 0.5904], ["O", 0.4717, 0.8302, 0.4548], ["O", 0.5384, 0.1208, 0.4108], ["Ta", 0.6607, 0.9646, 0.7894], ["Al", 0.9632, 0.9426, 0.4389], ["O", 0.4681, 0.6029, 0.7048], ["Al", 0.4193, 0.3258, 0.6437], ["N", 0.5076, 0.804, 0.6298], ["Al", 0.0177, 0.4895, 0.5701], ["O", 0.5373, 0.4703, 0.2723], ["Ta", 0.7909, 0.8473, 0.7108], ["O", 0.1091, 0.6558, 0.5931], ["Al", 0.6225, 0.6037, 0.315], ["Ta", 0.989, 0.2255, 0.315], ["O", 0.8276, 0.8505, 0.4754], ["O", 0.5619, 0.3605, 0.4191], ["O", 0.8826, 0.2371, 0.6908], ["O", 0.1467, 0.085, 0.3307], ["O", 0.4995, 0.9197, 0.8088], ["Ta", 0.8758, 0.2033, 0.6239], ["Ta", 0.2104, 0.63, 0.7411], ["Al", 0.1368, 0.5283, 0.332], ["O", 0.2697, 0.9047, 0.8277], ["O", 0.2196, 0.4422, 0.326], ["O", 0.8572, 0.0452, 0.3101], ["Al", 0.067, 0.8997, 0.6879], ["Al", 0.4609, 0.2898, 0.2678], ["Al", 0.009, 0.7458, 0.3873], ["O", 0.3336, 0.3792, 0.8121], ["O", 0.5702, 0.3075, 0.2235], ["O", 0.2985, 0.1744, 0.2592], ["Al", 0.6371, 0.947, 0.6586], ["O", 0.4996, 0.6168, 0.3465], ["N", 0.704, 0.771, 0.2974], ["O", 0.2946, 0.8803, 0.6402], ["O", 0.5338, 0.6553, 0.8133], ["O", 0.9942, 0.9567, 0.2568], ["O", 0.8908, 0.9557, 0.3842], ["N", 0.5068, 0.5, 0.6261], ["O", 0.606, 0.69, 0.4586], ["O", 0.3105, 0.2861, 0.6945], ["O", 0.4304, 0.0798, 0.7471], ["Ta", 0.8825, 0.8906, 0.3121], ["Al", 0.531, 0.1449, 0.6983], ["Al", 0.1638, 0.7501, 0.8481], ["O", 0.5246, 0.2615, 0.6541], ["N", 0.1005, 0.1979, 0.7614], ["N", 0.2988, 0.6576, 0.3643], ["Al", 0.7558, 0.4525, 0.5243], ["N", 0.1257, 0.6371, 0.7999], ["O", 0.6909, 0.4431, 0.5843], ["Ta", 0.7229, 0.3736, 0.6471], ["O", 0.029, 0.3505, 0.588], ["O", 0.3872, 0.6322, 0.5574], ["O", 0.6238, 0.865, 0.5293], ["Ta", 0.6809, 0.5917, 0.6205], ["O", 0.0553, 0.4904, 0.3932], ["O", 0.3216, 0.574, 0.4486], ["O", 0.9075, 0.4751, 0.6228], ["O", 0.3114, 0.9573, 0.3055], ["O", 0.0854, 0.1269, 0.563], ["Al", 0.7003, 0.7394, 0.8242], ["O", 0.9027, 0.3361, 0.4495], ["O", 0.7717, 0.0462, 0.4478], ["O", 0.918, 0.3782, 0.7808], ["Al", 0.2991, 0.09, 0.3249], ["O", 0.2702, 0.1271, 0.8263], ["Ta", 0.6477, 0.8588, 0.4621], ["O", 0.469, 0.2262, 0.3244], ["O", 0.3329, 0.8142, 0.7354], ["O", 0.7804, 0.0287, 0.6273], ["Al", 0.729, 0.6892, 0.4942], ["O", 0.7335, 0.5486, 0.4787], ["Ta", 0.0288, 0.5382, 0.4598], ["O", 0.1249, 0.9236, 0.7492], ["N", 0.7428, 0.9055, 0.8342], ["O", 0.1235, 0.514, 0.5159], ["Ta", 0.4409, 0.5233, 0.7708], ["O", 0.2668, 0.4424, 0.6254], ["O", 0.7414, 0.134, 0.7846], ["O", 0.645, 0.8894, 0.3815], ["O", 0.7463, 0.2415, 0.6155], ["Ta", 0.4082, 0.6024, 0.6404], ["O", 0.7047, 0.3055, 0.499], ["O", 0.7287, 0.6714, 0.5579], ["O", 0.3463, 0.8761, 0.3977], ["O", 0.038, 0.7906, 0.8508], ["O", 0.8496, 0.5749, 0.7871], ["Ta", 0.7653, 0.1915, 0.4878], ["Al", 0.578, 0.7886, 0.3303], ["O", 0.059, 0.2126, 0.6491], ["Ta", 0.2852, 0.8034, 0.3321], ["O", 0.0785, 0.2172, 0.2598], ["O", 0.3028, 0.2431, 0.5964], ["Al", 0.7976, 0.0349, 0.3798], ["Ta", 0.1652, 0.2993, 0.5814], ["O", 0.589, 0.0576, 0.4992], ["O", 0.184, 0.6458, 0.2802], ["Ta", 0.1351, 0.9598, 0.8162], ["O", 0.1194, 0.7341, 0.3512], ["Al", 0.3959, 0.837, 0.6715], ["Al", 0.9575, 0.5197, 0.8017], ["O", 0.3038, 0.3541, 0.3974], ["O", 0.3681, 0.8461, 0.5443], ["O", 0.236, 0.3759, 0.5218], ["Al", 0.4754, 0.2161, 0.3905], ["O", 0.6921, 0.2728, 0.7108], ["O", 0.7807, 0.387, 0.3742], ["N", 0.6792, 0.9128, 0.722], ["Al", 0.481, 0.7987, 0.5622], ["N", 0.7686, 0.7334, 0.761], ["Al", 0.8788, 0.6576, 0.8464], ["O", 0.5681, 0.4826, 0.7583], ["O", 0.0347, 0.0233, 0.8358], ["Al", 0.1887, 0.1851, 0.3903], ["O", 0.1759, 0.6932, 0.456], ["O", 0.7619, 0.6801, 0.8671], ["Al", 0.2791, 0.5314, 0.5119], ["Ta", 0.2293, 0.8301, 0.5789], ["O", 0.1116, 0.2661, 0.8771], ["O", 0.0101, 0.7596, 0.6587], ["O", 0.471, 0.832, 0.3004], ["O", 0.7306, 0.7494, 0.6535], ["Ta", 0.4534, 0.9905, 0.4548], ["N", 0.3067, 0.1206, 0.3947], ["Al", 0.8989, 0.3478, 0.3799], ["O", 0.1674, 0.0404, 0.6554], ["Ta", 0.184, 0.2238, 0.8222], ["Ta", 0.3359, 0.5134, 0.3785], ["O", 0.2792, 0.532, 0.7609], ["Ta", 0.138, 0.1681, 0.6971], ["O", 0.0603, 0.8681, 0.4317], ["Al", 0.1308, 0.1086, 0.2663], ["O", 0.1092, 0.0863, 0.4463], ["Al", 0.0105, 0.6211, 0.6526], ["O", 0.9163, 0.5389, 0.8683], ["O", 0.8407, 0.1817, 0.5424], ["O", 0.2969, 0.6587, 0.6691], ["O", 0.8341, 0.1892, 0.3639], ["O", 0.7038, 0.5696, 0.3588], ["Al", 0.7322, 0.5694, 0.7452], ["Al", 0.3853, 0.9444, 0.7799], ["Al", 0.8162, 0.262, 0.7441], ["O", 0.9265, 0.6034, 0.4241], ["O", 0.5349, 0.0075, 0.6746], ["O", 0.9657, 0.9659, 0.7004], ["O", 0.1773, 0.6932, 0.9055], ["Al", 0.3194, 0.7188, 0.4277], ["O", 0.1779, 0.945, 0.5633], ["O", 0.0656, 0.571, 0.7014], ["O", 0.9299, 0.7841, 0.3427], ["Al", 0.2081, 0.013, 0.4424], ["H", 0.5823, 0.4899, 0.2407], ["H", 0.5124, 0.9033, 0.2783], ["H", 0.2288, 0.6304, 0.2541], ["H", 0.5972, 0.2466, 0.2228], ["H", 0.9789, 0.5581, 0.8941], ["H", 0.8332, 0.9575, 0.8465], ["H", 0.2208, 0.6467, 0.9041], ["H", 0.0267, 0.2098, 0.8874]]}, "structure_after_r2scan": {"lattice_angstrom": [[12.271, 0.0, 0.0], [-6.135, 10.627, 0.0], [0.0, 0.0, 26.76]], "sites_fractional": [["Mo", 0.1376, 0.6678, 0.0715], ["Te", 0.8026, 0.3344, 0.0038], ["Te", 0.8023, 0.3333, 0.1389], ["Mo", 0.2988, 0.9968, 0.0704], ["Te", 0.9693, 0.6674, 0.0049], ["Te", 0.9694, 0.6682, 0.1383], ["Mo", 0.1378, 0.1685, 0.0711], ["Te", 0.8023, 0.834, 0.0029], ["Te", 0.8021, 0.8335, 0.1392], ["Mo", 0.3019, 0.4986, 0.0716], ["Te", 0.9683, 0.1667, 0.0048], ["Te", 0.9682, 0.1661, 0.1378], ["Mo", 0.4689, 0.8353, 0.0719], ["Te", 0.1359, 0.4999, 0.0047], ["Te", 0.136, 0.5003, 0.1389], ["Mo", 0.4681, 0.3344, 0.0712], ["Te", 0.1343, 0.0005, 0.0032], ["Te", 0.1357, 0.0012, 0.1382], ["Mo", 0.6378, 0.669, 0.0708], ["Te", 0.3031, 0.3345, 0.0034], ["Te", 0.3029, 0.3337, 0.1391], ["Mo", 0.8006, 0.9976, 0.0713], ["Te", 0.4687, 0.6677, 0.0046], ["Te", 0.4698, 0.6673, 0.1383], ["Mo", 0.6372, 0.1671, 0.071], ["Te", 0.3035, 0.8336, 0.004], ["Te", 0.3019, 0.8341, 0.1392], ["Mo", 0.8015, 0.4992, 0.0718], ["Te", 0.4683, 0.1663, 0.0041], ["Te", 0.465, 0.1624, 0.1361], ["Mo", 0.9677, 0.8355, 0.0713], ["Te", 0.6362, 0.5006, 0.0039], ["Te", 0.6351, 0.502, 0.1379], ["Mo", 0.9682, 0.3344, 0.0715], ["Te", 0.6351, 0.9996, 0.0039], ["Te", 0.6362, 0.001, 0.139], ["O", 0.3259, 0.9935, 0.4782], ["Ta", 0.7329, 0.4817, 0.4057], ["O", 0.9277, 0.511, 0.5196], ["N", 0.7558, 0.5272, 0.6762], ["O", 0.9913, 0.3817, 0.3126], ["O", 0.0752, 0.2198, 0.3717], ["Al", 0.1901, 0.0784, 0.5894], ["O", 0.4786, 0.8265, 0.4524], ["O", 0.55, 0.1217, 0.4085], ["Ta", 0.6648, 0.9639, 0.7872], ["Al", 0.9723, 0.9432, 0.4377], ["O", 0.4727, 0.6017, 0.703], ["Al", 0.4249, 0.3267, 0.6424], ["N", 0.5116, 0.8024, 0.6276], ["Al", 0.0237, 0.489, 0.5675], ["O", 0.5366, 0.4681, 0.2692], ["Ta", 0.7954, 0.8474, 0.7085], ["O", 0.1133, 0.6547, 0.5908], ["Al", 0.6279, 0.6025, 0.311], ["Ta", 0.0032, 0.2283, 0.3139], ["O", 0.8377, 0.8503, 0.4742], ["O", 0.5711, 0.3593, 0.4197], ["O", 0.8856, 0.2328, 0.6894], ["O", 0.1577, 0.0859, 0.3291], ["O", 0.502, 0.9122, 0.8068], ["Ta", 0.8828, 0.2015, 0.6224], ["Ta", 0.2123, 0.6279, 0.7392], ["Al", 0.1432, 0.5268, 0.3292], ["O", 0.2743, 0.9017, 0.8269], ["O", 0.2221, 0.437, 0.3241], ["O", 0.8707, 0.0465, 0.3089], ["Al", 0.0718, 0.8998, 0.6863], ["Al", 0.4747, 0.2914, 0.2665], ["Al", 0.0175, 0.746, 0.3854], ["O", 0.3368, 0.3762, 0.8101], ["O", 0.5947, 0.3097, 0.2278], ["O", 0.3114, 0.1732, 0.2582], ["Al", 0.6411, 0.9464, 0.6565], ["O", 0.5058, 0.6173, 0.3432], ["N", 0.7127, 0.7713, 0.2953], ["O", 0.2988, 0.8778, 0.6376], ["O", 0.5371, 0.6543, 0.8109], ["O", 0.0039, 0.9547, 0.2562], ["O", 0.8989, 0.9538, 0.3828], ["N", 0.5143, 0.5001, 0.6242], ["O", 0.6172, 0.691, 0.4558], ["O", 0.3167, 0.2878, 0.6932], ["O", 0.4372, 0.0773, 0.7465], ["Ta", 0.8908, 0.8897, 0.3105], ["Al", 0.535, 0.1433, 0.6969], ["Al", 0.1673, 0.7472, 0.8484], ["O", 0.5288, 0.26, 0.6524], ["N", 0.1054, 0.1983, 0.7595], ["N", 0.3024, 0.6541, 0.3613], ["Al", 0.7606, 0.4497, 0.5224], ["N", 0.1312, 0.6371, 0.7985], ["O", 0.6944, 0.4398, 0.5823], ["Ta", 0.7279, 0.371, 0.6446], ["O", 0.0347, 0.3504, 0.5858], ["O", 0.3941, 0.6304, 0.5545], ["O", 0.6295, 0.8604, 0.5273], ["Ta", 0.6886, 0.5915, 0.6187], ["O", 0.0611, 0.4892, 0.391], ["O", 0.3276, 0.5712, 0.4454], ["O", 0.9126, 0.4734, 0.6202], ["O", 0.3215, 0.9585, 0.3039], ["O", 0.0894, 0.1253, 0.5626], ["Al", 0.7038, 0.7381, 0.8212], ["O", 0.9075, 0.3352, 0.4473], ["O", 0.7825, 0.0452, 0.4457], ["O", 0.924, 0.3794, 0.7776], ["Al", 0.3113, 0.0933, 0.3232], ["O", 0.2739, 0.1247, 0.8232], ["Ta", 0.6564, 0.859, 0.4601], ["O", 0.4793, 0.2303, 0.3243], ["O", 0.3342, 0.8121, 0.7333], ["O", 0.7857, 0.0269, 0.6254], ["Al", 0.7384, 0.6892, 0.4925], ["O", 0.7404, 0.5471, 0.4769], ["Ta", 0.0349, 0.5373, 0.4572], ["O", 0.1291, 0.9198, 0.7474], ["N", 0.7503, 0.906, 0.8299], ["O", 0.1306, 0.5146, 0.5135], ["Ta", 0.4443, 0.5204, 0.7692], ["O", 0.2732, 0.4421, 0.6229], ["O", 0.7437, 0.1332, 0.7826], ["O", 0.6526, 0.8902, 0.3789], ["O", 0.7522, 0.2398, 0.6142], ["Ta", 0.4141, 0.6021, 0.6388], ["O", 0.7094, 0.3003, 0.4994], ["O", 0.7388, 0.6711, 0.5561], ["O", 0.3581, 0.874, 0.3937], ["O", 0.0413, 0.7879, 0.8491], ["O", 0.8544, 0.5741, 0.7853], ["Ta", 0.7714, 0.1891, 0.4859], ["Al", 0.5862, 0.7892, 0.3275], ["O", 0.0646, 0.2139, 0.6475], ["Ta", 0.2925, 0.8025, 0.3278], ["O", 0.0904, 0.2159, 0.2592], ["O", 0.3074, 0.2427, 0.5953], ["Al", 0.8072, 0.0345, 0.3774], ["Ta", 0.1712, 0.299, 0.5793], ["O", 0.5967, 0.0512, 0.4961], ["O", 0.1884, 0.6442, 0.2777], ["Ta", 0.1391, 0.9556, 0.8145], ["O", 0.1287, 0.736, 0.3492], ["Al", 0.3989, 0.8339, 0.6696], ["Al", 0.9623, 0.5193, 0.8006], ["O", 0.315, 0.3539, 0.3935], ["O", 0.3723, 0.8425, 0.5427], ["O", 0.2405, 0.3741, 0.5194], ["Al", 0.485, 0.2166, 0.3897], ["O", 0.6967, 0.2713, 0.7087], ["O", 0.7871, 0.3875, 0.372], ["N", 0.6813, 0.9104, 0.7198], ["Al", 0.4861, 0.7964, 0.5598], ["N", 0.7724, 0.7321, 0.7578], ["Al", 0.8821, 0.6552, 0.8454], ["O", 0.5731, 0.4819, 0.7559], ["O", 0.039, 0.0206, 0.8329], ["Al", 0.1993, 0.1847, 0.3886], ["O", 0.1827, 0.6918, 0.4525], ["O", 0.7645, 0.6785, 0.8638], ["Al", 0.2855, 0.5301, 0.5091], ["Ta", 0.2339, 0.829, 0.5763], ["O", 0.1195, 0.2607, 0.8775], ["O", 0.016, 0.7614, 0.6552], ["O", 0.4781, 0.8294, 0.2968], ["O", 0.7336, 0.7486, 0.6515], ["Ta", 0.4616, 0.988, 0.4508], ["N", 0.3163, 0.1195, 0.3936], ["Al", 0.905, 0.3473, 0.3772], ["O", 0.1747, 0.0409, 0.6544], ["Ta", 0.1871, 0.2199, 0.821], ["Ta", 0.3428, 0.5119, 0.3753], ["O", 0.2842, 0.5322, 0.7589], ["Ta", 0.1436, 0.1685, 0.6957], ["O", 0.0687, 0.8675, 0.43], ["Al", 0.1424, 0.1067, 0.2642], ["O", 0.1189, 0.0859, 0.4448], ["Al", 0.0132, 0.6206, 0.65], ["O", 0.9209, 0.5377, 0.8667], ["O", 0.8465, 0.1796, 0.5407], ["O", 0.3014, 0.6568, 0.6673], ["O", 0.8443, 0.1891, 0.3619], ["O", 0.7048, 0.5649, 0.3557], ["Al", 0.7373, 0.5681, 0.743], ["Al", 0.3889, 0.9403, 0.7788], ["Al", 0.8203, 0.2609, 0.7423], ["O", 0.9335, 0.6041, 0.4221], ["O", 0.5388, 0.0064, 0.6723], ["O", 0.9716, 0.9666, 0.6986], ["O", 0.1701, 0.6881, 0.9065], ["Al", 0.3265, 0.7171, 0.4245], ["O", 0.1865, 0.9478, 0.5611], ["O", 0.0681, 0.572, 0.6994], ["O", 0.935, 0.7808, 0.3413], ["Al", 0.2168, 0.012, 0.441], ["H", 0.5639, 0.4938, 0.2346], ["H", 0.5155, 0.8931, 0.2711], ["H", 0.2208, 0.6281, 0.2474], ["H", 0.6206, 0.2479, 0.2294], ["H", 0.9815, 0.5564, 0.8933], ["H", 0.8414, 0.9595, 0.8418], ["H", 0.2136, 0.6413, 0.9089], ["H", 0.0398, 0.2068, 0.8933]]}, "definitions": "The barrier for holes is the channel's valence edge less the insulator's, and that for electrons is the insulator's conduction edge less the channel's. By our own rule, the glass's valence edge passes over one filled level for every 20 anions, which in oxides usually puts it 0.2 to 0.7 eV under the highest, and with nitrogen can put it further. Its conduction edge passes over up to as many empty levels that are spread over fewer than ten atoms.", "run_times": ["r²SCAN and HSE06 on the channel in our DFT code, 2 runs (3 to 12 atoms): 17 to 235 s each on 16 vCPUs (AMD EPYC, Intel Xeon).", "melt, quench and vibrations of the glass with PET-MAD, 6 runs (112 atoms): 1,071 to 1,195 s each on 4 vCPUs (Intel Xeon).", "r²SCAN relaxation of the glass in our DFT code, 6 runs (112 atoms): 168 to 369 s each on 16 vCPUs (AMD EPYC, Intel Xeon).", "levels of the glass in our DFT code, once with HSE06 and twice with dielectric-dependent PBE0, 6 runs (112 atoms): 182 to 324 s each on 16 vCPUs (AMD EPYC).", "melt and quench of the film with PET-MAD, 16 runs (166 atoms): 1,031 to 3,169 s each on 4 vCPUs (AMD EPYC, Intel Xeon).", "relaxation of the sheet on the film with PET-MAD and D3, 16 runs (202 atoms): 475 to 1,408 s each on 4 vCPUs (AMD EPYC, Intel Xeon).", "r²SCAN+rVV10 relaxation of the stack in our DFT code, 16 runs (202 atoms): 98 to 192 s each on 16 vCPUs (AMD EPYC, Intel Xeon)."]}